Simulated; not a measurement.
{"property": "capture of carriers at a defect's level", "host": "wurtzite GaN", "formula": "GaN", "space_group": "P6_3mc", "defect": "Mg on a site of Ga next to Mn on a site of Ga", "symbol": "Mg_Ga–Mn_Ga", "level": "(-1/-2)", "series": ["Capture at the levels of Mg_Ga–Mn_Ga in wurtzite GaN", "Capture at the (-1/-2) level of Mg_Ga in wurtzite GaN, alone and with a neighbouring defect", "Capture at the (-1/-2) level of Mn_Ga in wurtzite GaN, alone and with a neighbouring defect"], "method": "Every value is calculated by DFT, and not measured, in our plane-wave PAW DFT code. Each is under its method's name: the screened hybrid HSE06; DD-r²SCAN, which is r²SCAN with a share of 1/ε∞ = 0.184 of unscreened exact exchange; the middle-range hybrid HISS; or plain r²SCAN, whose gap is too narrow. The cell has 156 sites, on r²SCAN's lattice, with one mean-value k-point and smooth cutoffs centred on 480 eV (HSE06 and HISS) and 510 eV (DD-r²SCAN and r²SCAN). Each charge's start came from a search of many sites, shapes and spins in r²SCAN and HSE06, on an earlier build. HSE06 relaxed those starts. To find two states that a downhill path joins, one charge's structure is then given the other charge and relaxed. Each method relaxed both states at those spins, and followed each along the line through the minima, with closed shells kept unpolarised. Lower electronic states were searched for at both minima's structures, and not at the other points. The points take a looser SCF tolerance than the default, which moved a test's energy by under 0.2 meV. Where the carrier leaves its orbital on the defect, the difference of the two curves is extended as a straight line. Levels have Kumagai and Oba's correction (Phys. Rev. B 89, 195205), and count from that method's own band edges. The ions beyond the cell are added, as a second vibration that a point charge displaces, to the relaxation energies, Huang–Rhys factors, light, barriers and cross-sections. Cross-sections follow Alkauskas, Yan and Van de Walle (Phys. Rev. B 90, 075202), on each method's anharmonic curves. All take HSE06's electron–phonon coupling with the bands within 26 meV of the edge, uncorrected for the cell's charge, and a point charge's Sommerfeld factor at HSE06's harmonic mean mass. That analysis is by our own code. There is no spin–orbit coupling, dispersion term, vibrational entropy or narrowing of the gap by vibrations.", "lab_check": {"result": "This kind missed most of the marks that were set before it was compared with measurements. Only its levels passed. The figures are HSE06's, mostly for Si, Ge and GaN, and no gate oxide or silicon nitride was checked.", "levels": "Passed in HSE06 and DD-r²SCAN, and missed in the other two. 55 of 57 were found, and missed by 0.13 eV on average (10% of the gap), and by up to 0.67. DD-r²SCAN's missed by 0.13, HISS's by 0.18 and r²SCAN's by 0.28. Differences within a host missed by 0.14 eV, which is 90% of their mean size, though those over 0.2 eV had the right sign in 93% of pairs. The only three in oxides (Ga₂O₃ and ZnO) were all about 0.4 eV too shallow (34 to 71% of their depth). HSE06's gaps of GaN and AlN are 8% too narrow, and the other hybrids' 5 to 16% too wide. Oxides' gaps may be further off.", "relaxation_energies": "Missed. 20 were too large by 0.17 eV on average (53% of the measured mean), as an offset and not a factor, and the other hybrids' were larger still. In GaN about 0.07 eV of that comes from how the measured ones are defined. Changes within a host were good to 28%, and those over 0.1 eV had the right sign in 96% of pairs. Ten phonon energies were 37% too low, largely as they leave out the ions beyond the cell.", "light": "Missed. All 16 energies were too low, by 0.45 eV on average (17%; DD-r²SCAN's missed by 12% and HISS's by 11%) and by up to 1.3 in ZnO, though changes over 0.2 eV within a host all had the right sign. Ten widths in GaN were within 11% on average, but their order was unreliable.", "cross_sections": "Missed badly. 30 of 44 got a value. The 16 that release under three times their relaxation energy were off by a median factor of 10, and by up to 10⁵. The other 14 were off by a median factor of about 6,000, and by up to 10¹⁰ or more, nearly all too low, as were all 7 at attractive centres.", "barriers": "Missed. The cross-sections' own had a value for only 11, which missed by 0.02 eV on average, or as much as their size. Of the 16 classical barriers on the curves, 8 were under 0.1 eV, and the rest were 0.12 to 2.3 eV. So a high barrier or a small cross-section here doesn't show that the real capture is slow."}, "known_error": "A random sample, of 69 levels of 25 defects, was repeated in HSE06 in a cell about twice as large, at one k-point. In gaps over 2 eV the levels moved by 0.3% of the gap on average, the relaxation energies by 1.5% of their mean and the barriers by 5% of theirs. In narrower gaps those were 1.3%, 7% and 27%, the last mostly in a few cases. Cross-sections typically moved under twofold, but at worst by over 10⁵ (in Ge). By the later, fuller set of those repeats, about one in nine distances between the minima, and one in seven Huang–Rhys factors, moved by 10% or more. Searching 26 crossings in all coordinates changed their barriers by about 20% of their mean, and lowered 5 by over 0.1 eV. In a small cell, VASP's HSE06 repeated 172 sums of the two relaxation energies to 0.3% of their mean in the wider gaps, and to 0.5% in the narrower. In one more it ended in another electronic state, and was 55% higher. A barrier that rests on an extended curve is rough. Searching 61 defects again, with three times the random moves, found a lower state at 7 of their 183 stable charges (4%).", "definitions": "Q is the mass-weighted distance along the straight line from the higher charge's minimum (x = 0) to the lower's (x = 1). A charge's relaxation energy is its energy at the other's structure above its own minimum. Its phonon energy is from the cell's curvature along Q about that minimum, and its Huang–Rhys factor counts the phonons in its relaxation. A barrier on the curves is the least classical energy at which the two states meet, with the carrier at its band's edge. Tunnelling or a crossing off the line can make a real activation energy far lower, and a repulsive centre's field adds to it. Marcus's is (released − λ)²/4λ, for the mean relaxation energy λ, where the two are within twofold. A capture is inverted if it releases more than the final charge's relaxation energy. Light's energies are vertical ones, between the level and that band's edge. They're given where they lie in the gap and both charges keep the carrier on the defect, and don't show that it glows. A width is at half height, for a Gaussian. It takes one vibration along the line for all those in the cell, and so is narrower than they would give wherever soft and stiff ones both take part. A cross-section is for direct capture by many phonons alone, into one final structure, and is the coefficient over √(3kT/m), with the density-of-states mass. It leaves out capture through excited or hydrogen-like states, other vibrations, Auger capture and light, so a real one can be far larger. The carrier is taken to be in its band, though many oxides trap holes by themselves. A host's atom between the sites, with an empty site beside it, has sometimes just swung aside by about 1 Å, with its bonds whole. A small v is a vacancy.", "notes_with_values_in_HSE06_unless_they_name_another_method": ["Some of these results are doubtful; see the notes after them."], "band_gap_eV": {"HSE06": 3.21, "DD-r²SCAN": 3.69, "HISS": 4.06, "r²SCAN": 2.36}, "level_above_valence_band_eV": {"HSE06": 2.25, "DD-r²SCAN": 2.4, "HISS": 2.35, "r²SCAN": 2.03}, "distance_between_the_minima_u½Å": {"HSE06": 1.23, "DD-r²SCAN": 1.22, "HISS": 1.24, "r²SCAN": 1.17}, "longest_move_of_an_atom_Å": {"HSE06": 0.15, "DD-r²SCAN": 0.15, "HISS": 0.16, "r²SCAN": 0.13}, "part_of_each_relaxation_energy_from_ions_beyond_the_cell_eV": 0.14, "states": [{"charge": -1, "net_spin_μB": 4, "structure_in_HSE06": "One Mg lies on a 4-fold site of Ga, with 4 N at 2.03 to 2.10 Å. One Mn lies on a 4-fold site of Ga, with 4 N at 1.88 to 2.04 Å. Those two atoms are 3.16 Å apart.", "relaxation_energy_eV": {"HSE06": 0.68, "DD-r²SCAN": 0.67, "HISS": 0.72, "r²SCAN": 0.6}, "phonon_energy_meV": {"HSE06": 59, "DD-r²SCAN": 58, "HISS": 61, "r²SCAN": 56}, "Huang_Rhys_factor": {"HSE06": 11.0, "DD-r²SCAN": 11.0, "HISS": 11.0, "r²SCAN": 9.7}}, {"charge": -2, "net_spin_μB": 5, "structure_in_HSE06": "One Mg lies on a 4-fold site of Ga, with 4 N at 2.01 to 2.05 Å. One Mn lies on a 4-fold site of Ga, with 4 N at 2.03 to 2.09 Å. Those two atoms are 3.17 Å apart.", "relaxation_energy_eV": {"HSE06": 0.74, "DD-r²SCAN": 0.75, "HISS": 0.83, "r²SCAN": 0.64}, "phonon_energy_meV": {"HSE06": 56, "DD-r²SCAN": 56, "HISS": 58, "r²SCAN": 54}, "Huang_Rhys_factor": {"HSE06": 12.0, "DD-r²SCAN": 12.0, "HISS": 13.0, "r²SCAN": 11.0}}], "electron_capture": {"reaction": "Mg_Ga–Mn_Ga(-1) + e⁻ → Mg_Ga–Mn_Ga(-2)", "centre": "repulsive", "energy_released_eV": {"HSE06": 0.97, "DD-r²SCAN": 1.29, "HISS": 1.71, "r²SCAN": 0.34}, "barrier_on_the_curves_eV": {"HSE06": 0.02, "DD-r²SCAN": 0.09, "r²SCAN": 0.04}, "Marcus's_barrier_eV": {"HSE06": 0.02, "DD-r²SCAN": 0.12, "HISS": 0.28, "r²SCAN": 0.03}, "emitted_light_eV": {"HSE06": 0.22, "DD-r²SCAN": 0.54, "HISS": 0.88}, "its_width_at_0_K_eV": {"HISS": 0.57}, "absorbed_light_that_frees_the_carrier_eV": {"HSE06": 1.64, "DD-r²SCAN": 1.96, "HISS": 2.43, "r²SCAN": 0.94}, "direct_multiphonon_cross_section_at_300_K_cm²": {"HSE06": 8.4e-18, "DD-r²SCAN": 1.8e-18, "HISS": 1.9e-19, "r²SCAN": 2.8e-18}, "its_range_among_the_hybrids_in_decades": 1.6, "in_HSE06": {"coupling_eV_per_u½Å": 0.014, "coupling_taken_at": "Mg_Ga–Mn_Ga(-2)", "Sommerfeld_factor_at_300_K": 0.034, "coefficient_at_300_K_cm³_per_s": 2.2e-10, "cross_section_cm²": {"150 K": 3.3e-18, "450 K": 1.2e-17}, "its_activation_energy_near_300_K_eV": 0.03}}, "hole_capture": {"reaction": "Mg_Ga–Mn_Ga(-2) + h⁺ → Mg_Ga–Mn_Ga(-1)", "centre": "attractive", "energy_released_eV": {"HSE06": 2.25, "DD-r²SCAN": 2.4, "HISS": 2.35, "r²SCAN": 2.03}, "barrier_rests_on_an_extended_curve_in": "HSE06, DD-r²SCAN, HISS and r²SCAN", "Marcus's_barrier_eV": {"HSE06": 0.83, "DD-r²SCAN": 1.01, "HISS": 0.79, "r²SCAN": 0.79}, "emitted_light_eV": {"HSE06": 1.57, "DD-r²SCAN": 1.73, "HISS": 1.62, "r²SCAN": 1.43}, "its_width_at_0_K_eV": {"HSE06": 0.46, "DD-r²SCAN": 0.45, "HISS": 0.46, "r²SCAN": 0.44}, "absorbed_light_that_frees_the_carrier_eV": {"HSE06": 2.99, "DD-r²SCAN": 3.15, "HISS": 3.18}, "doubts_on_the_cross_section": "In HSE06 the capture releases over three times its relaxation energy, where one vibration gives far too little, and other routes usually take over. An attractive centre often captures much faster through its hydrogen-like states.", "direct_multiphonon_cross_section_at_300_K_cm²": {"HSE06": 1e-21, "DD-r²SCAN": 2.6e-23, "HISS": 2.3e-22, "r²SCAN": 7.4e-21}, "its_range_among_the_hybrids_in_decades": 1.6, "in_HSE06": {"coupling_eV_per_u½Å": 0.029, "coupling_taken_at": "Mg_Ga–Mn_Ga(-1)", "Sommerfeld_factor_at_300_K": 23.0, "coefficient_at_300_K_cm³_per_s": 1.1e-14, "cross_section_cm²": {"150 K": 5.9e-22, "450 K": 4.6e-21}, "its_activation_energy_near_300_K_eV": 0.06}}, "agreement_between_methods": {"the_level_lies": {"in the gap's upper half": "HSE06, DD-r²SCAN, HISS and r²SCAN"}, "the_lower_barrier_on_the_curves_is": {"the electron's": "HSE06, DD-r²SCAN, HISS and r²SCAN"}, "the_electron's_capture_is": {"inverted": "HSE06, DD-r²SCAN and HISS", "not inverted": "r²SCAN"}, "the_hole's_capture_is": {"inverted": "HSE06, DD-r²SCAN, HISS and r²SCAN"}, "range_of_λ_among_the_hybrids_as_percent_of_its_mean": 10}, "atoms_in_HSE06": {"orbital_that_takes_the_carrier": "By Löwdin's projections at x = 0.5 and one k-point, which can make like atoms differ, it has 44% on Mn1 (mostly d), 24% on N1 (mostly p) and 16% on N2 (mostly p), and 2% on the half of the atoms that is furthest from the defect.", "bonds_and_near_distances_that_change_most_Å_from_-1_to_-2": ["N1–Mn1 1.882 → 2.030", "N2–Mn1 1.947 → 2.095", "N1–Mg1 2.100 → 2.008", "Ga2–N2 1.958 → 1.899", "Ga3–N2 1.958 → 1.900", "N1–Ga1 1.917 → 1.864"], "columns": "atom | place at x = 0, in Å from the defect's middle | move to x = 1, in Å | moments at x = 0 and 1, in μB | Bader charges likewise", "nearest_atoms": ["Mg1 | 0.00 -0.89 -1.30 | 0.00 -0.01 -0.01 | 0.00 0.01 | 1.69 1.69", "Mn1 | 0.00 0.89 1.30 | 0.00 0.03 -0.02 | 3.66 4.40 | 1.55 1.31", "N1 | 0.00 -0.92 0.80 | 0.00 -0.11 -0.10 | -0.03 0.08 | -1.69 -1.85", "N2 | 0.00 0.89 3.25 | 0.00 0.04 0.12 | -0.01 0.07 | -1.63 -1.73", "N3 | 0.00 1.03 -1.96 | 0.00 0.00 -0.01 | 0.00 0.01 | -1.81 -1.81", "N4 | -1.65 1.89 0.63 | -0.06 0.03 -0.03 | 0.08 0.07 | -1.71 -1.73", "N5 | 1.66 -1.87 -1.96 | 0.01 -0.01 -0.02 | 0.00 0.00 | -1.80 -1.80", "N6 | -1.66 -1.86 -1.96 | -0.01 -0.01 -0.02 | 0.00 0.00 | -1.80 -1.80", "N7 | 1.65 1.88 0.63 | 0.06 0.03 -0.02 | 0.08 0.07 | -1.71 -1.73"]}, "curves_in_HSE06": {"columns": "x | Q in u½Å | the cell's energy in eV above its own minimum, of Mg_Ga–Mn_Ga(-1) | of Mg_Ga–Mn_Ga(-2). Brackets mark a point that the curve leaves out, as one charge's electrons are changing their state there or before it, and a dash one that wasn't obtained.", "points": ["-1.81 | -2.21 | 2.626 | –", "-0.49 | -0.60 | 0.159 | 1.386", "0.00 | 0.00 | 0.000 | 0.601", "0.25 | 0.31 | 0.037 | 0.331", "0.50 | 0.61 | 0.144 | 0.144", "0.75 | 0.92 | 0.312 | 0.035", "1.00 | 1.23 | 0.534 | 0.000", "1.50 | 1.83 | 1.106 | 0.131", "2.07 | 2.54 | (1.936) | 0.583", "2.68 | 3.29 | – | 1.382", "3.35 | 4.11 | – | 2.581"]}, "host_crystal": {"primitive_cell_Å": ["3.1839 0.0000 0.0000", "-1.5920 2.7574 0.0000", "0.0000 0.0000 5.1846"], "supercell_matrix": [[3, -1, 1], [-2, -3, 2], [1, -2, -2]], "nearest_image_Å": 12.6, "means_over_directions_in_r²SCAN": {"optical_permittivity": 5.43, "static_permittivity": 9.95, "mean_longitudinal_optical_phonon_meV": 91}, "masses_of_one_band_and_valley_in_HSE06": {"electron": {"density_of_states": 0.2, "harmonic_mean": 0.2}, "hole": {"density_of_states": 1.4, "harmonic_mean": 0.51}}}, "notes_on_the_results": {"notes_with_values_in_HSE06_unless_they_name_another_method": ["This Mg_Ga–Mn_Ga(-1) lies 0.02 eV above the lowest that was found at that charge. The level between the two charges' lowest states is at 2.27 eV from the valence band's edge.", "In the search for starts this pair at -2 lay above its separated parts at every Fermi level, so there it isn't bound, and would last only while they can't move."]}, "run_times": ["HSE06 relaxation and search for lower electronic states in our DFT code, 3 runs (156 atoms): 29 to 39 s each on one H100.", "HSE06 in our DFT code: both charges' relaxations, the points of both curves, and the searches for lower electronic states (156 atoms): 271 s on one H100.", "HSE06 relaxation of the perfect supercell, and band edges in the primitive cell, in our DFT code (156 atoms): 19 s on one H200.", "HSE06 electron–phonon couplings with the band edges in our DFT code (156 atoms): 164 s on one H100.", "DD-r²SCAN in our DFT code: both charges' relaxations, the points of both curves, and the searches for lower electronic states (156 atoms): 310 s on one H100.", "DD-r²SCAN relaxation of the perfect supercell, and band edges in the primitive cell, in our DFT code (156 atoms): 17 s on one H200.", "HISS in our DFT code: both charges' relaxations, the points of both curves, and the searches for lower electronic states (156 atoms): 355 s on one H100.", "HISS relaxation of the perfect supercell, and band edges in the primitive cell, in our DFT code (156 atoms): 28 s on one H200.", "r²SCAN in our DFT code: both charges' relaxations, the points of both curves, and the searches for lower electronic states (156 atoms): 1,355 s on 32 vCPUs (AMD EPYC 9755).", "r²SCAN relaxation of the perfect supercell, and band edges in the primitive cell, in our DFT code (156 atoms): 12 s on one H200."]}